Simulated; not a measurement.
{"formula": "C16H10I2O2", "space_group": "C2/c", "property": "relaxed structure and formation energy", "method": {"name": "r²SCAN+rVV10", "program": "dft", "known_error": "On molecular and organic crystals with hydrogen in our tests, none with a Hubbard U, it put 14 formation energies 0.1 eV per atom below their measured enthalpies, and made volumes 5% too small, on average. Its competing phases and elements may have used any of our builds. Put on one zero, their energies agreed within 0.13 meV per atom in nine of ten, but about one magnetic run in fifty ended in another state."}, "notes": ["The values with spin–orbit coupling rest on a further run, with no atom moved. All the others leave it out.", "The hull is built from a list of measured and predicted phases of these elements, in the same method. Most of those were relaxed by a learned potential and then loosely by DFT, which in a few left the potential's cell as it was.", "The formation energy leaves out zero-point energy, which matters with so much hydrogen.", "The cohesive energy is relative to free atoms, and not to free molecules.", "An organic compound can lie far above the hull and still keep, since its bonds change only over high barriers.", "The groups are judged by their atoms' distances, and leave out bonds to metals.", "A label such as C1 counts that element's sites, in the structure's order.", "The formation energy is relative to graphite, H₂ molecules, O₂ molecules and solid I₂.", "Our list of phases has no other structure of this formula, so none was compared.", "In a crystal of molecules, the gap in r²SCAN+rVV10 was typically 35 to 45% narrower than by G₀W₀ in our tests."], "values": {"formation_energy_eV_per_atom": -0.012, "energy_above_hull_meV_per_atom": 271, "cohesive_energy_eV_per_atom": 5.19, "band_gap_eV": 2.32, "gap_is_direct": true, "least_direct_gap_eV": 2.32, "density_g_per_cm3": 2.18, "volume_Å3_per_atom": 12.38, "magnetic_order": "none", "formation_energy_with_spin_orbit_eV_per_atom": -0.011, "band_gap_with_spin_orbit_eV": 2.27, "least_direct_gap_with_spin_orbit_eV": 2.27, "covalent_groups_of_non_metals_per_formula_unit": {"C16H10I2O2": 1}, "dimensions_of_bonding": 0, "is_polar": false, "nearest_neighbours_Å": {"C–H": 1.08, "C–O": 1.22, "C–C": 1.33, "C–I": 2.1}, "neighbours": {"C1": "2 C at 1.33 and 1.51 Å (123° apart) and 1 I at 2.10 Å", "C2": "1 O at 1.22 Å and 2 C at 1.47 and 1.51 Å", "C3": "3 C (2 at 1.40 and 1 at 1.47 Å)", "C4, C5, C6, C7 and C8": "1 H at 1.08 Å and 2 C at 1.39 to 1.40 Å (C–C–C 120°)", "H1, H2, H3, H4 and H5": "1 C at 1.08 Å", "O": "1 C at 1.22 Å", "I": "1 C at 2.10 Å"}, "lowest_mixture_of_other_formulas": [{"formula": "C", "share_of_atoms": 0.489}, {"formula": "(H3O)I·2H2O", "space_group": "Cc", "share_of_atoms": 0.244, "formation_energy_eV_per_atom": -0.923, "structure_is_by_analogy": true}, {"formula": "CH4", "space_group": "I-43m", "share_of_atoms": 0.222, "formation_energy_eV_per_atom": -0.258, "structure_is_from": "the Materials Project"}, {"formula": "I2", "share_of_atoms": 0.044}], "energy_above_that_mixture_meV_per_atom": 271}, "structure": {"cell": {"a": 14.956, "b": 7.084, "c": 14.028, "beta": 92.09}, "sites": [["C", "8f", 0.0159, 0.0661, 0.2949], ["C", "8f", 0.027, 0.2431, 0.354], ["C", "8f", 0.1181, 0.3116, 0.377], ["C", "8f", 0.1327, 0.4254, 0.4577], ["C", "8f", 0.1889, 0.2702, 0.318], ["C", "8f", 0.2171, 0.4987, 0.4785], ["C", "8f", 0.213, 0.0397, 0.5814], ["C", "8f", 0.2271, 0.1543, 0.6612], ["H", "8f", 0.0783, 0.4535, 0.5046], ["H", "8f", 0.1471, 0.0187, 0.0654], ["H", "8f", 0.1775, 0.1828, 0.2553], ["H", "8f", 0.1722, 0.1863, 0.707], ["H", "8f", 0.2283, 0.4154, 0.0418], ["O", "8f", 0.0401, 0.3191, 0.1172], ["I", "8f", 0.0483, 0.1758, 0.8749]], "relaxed_in": "r²SCAN+rVV10", "before_relaxation": {"source": "a measured one from the Crystallography Open Database", "space_group": "C2/c", "cell": {"a": 15.59, "b": 7.225, "c": 14.053, "beta": 92.5}, "sites": [["C", "8f", 0.0157, 0.0786, 0.2943], ["C", "8f", 0.029, 0.2515, 0.3526], ["C", "8f", 0.1179, 0.3192, 0.3739], ["C", "8f", 0.1343, 0.4294, 0.454], ["C", "8f", 0.184, 0.2755, 0.3149], ["C", "8f", 0.2164, 0.4966, 0.4733], ["C", "8f", 0.2184, 0.0444, 0.5863], ["C", "8f", 0.2342, 0.1549, 0.6646], ["H", "8f", 0.0903, 0.4577, 0.4943], ["H", "8f", 0.1636, 0.0028, 0.0735], ["H", "8f", 0.1736, 0.2001, 0.2621], ["H", "8f", 0.1898, 0.1832, 0.7043], ["H", "8f", 0.2276, 0.4302, 0.0268], ["O", "8f", 0.0335, 0.3292, 0.1176], ["I", "8f", 0.0463, 0.1596, 0.8734]]}}, "measured": ["Measured at an unlisted temperature: a = 15.590 Å, b = 7.225 Å, c = 14.053 Å and β = 92.50° (Singha et al., RSC Advances, 2013; COD 7235288). The relaxed volume is 6.1% smaller. In the measured cell, the relaxed fractional coordinates put every atom but H within 0.13 Å of its measured place, and every H within 0.30 Å. A measured place of H is often rough, above all where it was found with X-rays, which hardly see H and put it too near the atom that it is bonded to."], "notes_on_the_results": {"notes": ["DFT reaches this structure both by itself and after a learned potential has taken the relaxation's first steps. No distortion of lower symmetry was looked for, except any that an order of spins or orbitals brings, so the crystal may be unstable against one.", "Its volume ends 6% smaller than in the measured structure from which it began. The calculation leaves out thermal and zero-point expansion.", "The strongest bonds, judged by their lengths, form separate C₁₆H₁₀O₂I₂ groups, and the shortest contact between those is H–O at 2.34 Å. Between atoms other than H it is C–O at 3.23 Å.", "No moments survive from a start with parallel spins.", "The band gap is direct, at the zone-boundary point k = (1, 0, 0). Here k is in the reciprocal axes of the conventional cell."]}, "run_times": {"relaxation_and_ground_state": ["The learned potential PET-MAD, first guess at the structure, which DFT may not use (60 atoms): 49 s on 4 vCPUs (AMD EPYC).", "r²SCAN+rVV10 single point, 3 runs (60 atoms): from 4 s (9 k-points) to 37 s (16 k-points, spin-polarised) on 16 vCPUs, summing to 72 s.", "r²SCAN+rVV10 relaxation, 5 runs (60 atoms): from 9 s (16 k-points, 2 steps) to 84 s (18 k-points, 13 steps) on 16 vCPUs, summing to 2.3 min.", "r²SCAN+rVV10 single point with band energies, 2 runs (60 atoms, 16 k-points): 9 s (bands at 13 k-points) and 15 s (bands at 55 k-points) on 16 vCPUs (AMD EPYC).", "r²SCAN+rVV10+SOC single point with band energies (60 atoms, 9 k-points, bands at 8 k-points): 15 s on 16 vCPUs (AMD EPYC).", "Together these used 70 vCPU-minutes."]}}